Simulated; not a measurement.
{"formula": "PdIn", "space_group": "Pm-3m", "property": "relaxed structure and ground state", "method": {"name": "rev-vdW-DF2", "program": "VASP 6.6.1", "in_general": "The crystal is relaxed with density functional theory in VASP, a plane-wave PAW code, using rev-vdW-DF2, a nonlocal van der Waals functional, with spin. DFT starts from a learned potential's guess (PET-MAD or PET-OMat) where that lies near the starting structure, and from the starting structure too where the guess goes far. A few collinear magnetic orders are tried wherever a moment survives, and the relaxation keeps the starting symmetry unless such an order lowers it. All this is at 0 K, for perfectly ordered crystals, without zero-point energy, spin–orbit coupling or a Hubbard U. VASP gives the energies, forces and stresses, and our own optimiser moves the atoms and the cell, with the stress corrected for the finite cutoff."}, "structure": {"cell": {"a": 3.278}, "sites": [["Pd", "1a", 0, 0, 0], ["In", "1b", 0.5, 0.5, 0.5]], "relaxed_in": "rev-vdW-DF2", "starting_structure": "a calculated one from the Materials Project", "before_relaxation": {"space_group": "Pm-3m", "cell": {"a": 3.272}, "sites": [["Pd", "1a", 0, 0, 0], ["In", "1b", 0.5, 0.5, 0.5]]}}, "values": {"volume_Å3_per_atom": 17.61, "density_g_per_cm3": 10.43, "formation_energy_eV_per_atom": -0.491, "band_gap_eV": 0.0, "magnetic_order": "none"}, "notes_on_the_results": {"notes": ["Relaxed PdIn: space group Pm-3m, 2 atoms in the primitive cell, 17.61 Å³ per atom, 10.43 g/cm³", "Neighbours: Pd has 8 In at 2.84 Å and 6 Pd at 3.28 Å. In has 8 Pd at 2.84 Å and 6 In at 3.28 Å.", "Formation energy: −0.491 eV per atom, from fcc Pd (space group Fm-3m, ferromagnetic in rev-vdW-DF2, unlike the real metal) and tetragonal In (space group I4/mmm).", "Magnetism: no moments. No lower state came from starting with parallel spins.", "Band gap (rev-vdW-DF2): none, so it is a metal. The density of states at the Fermi level, averaged over about 0.1 eV, is 0.39 per eV per atom."]}, "run_times": {"this_calculation": ["VASP, rev-vdW-DF2 single point, 3 runs (2 atoms, light settings): from 12 s (1,024 k-points) to 19 s (128 k-points, spin-polarised) on 16 vCPUs, summing to 47 s.", "The learned potential PET-OMat, finite-difference Hessian to precondition DFT's relaxation, 2 runs (2 atoms): 7 to 11 s each on 4 vCPUs (Intel Xeon).", "VASP, rev-vdW-DF2 relaxation, 2 runs (2 atoms, 3 steps): 50 s (1,372 k-points) and 52 s (3,456 k-points) on 16 vCPUs (AMD EPYC).", "VASP, rev-vdW-DF2 single point with band energies (2 atoms, 1,372 k-points, bands at 140 k-points): 29 s on 16 vCPUs (AMD EPYC).", "Together these used 49 vCPU-minutes."]}}